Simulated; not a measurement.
{"formula": "Ca2CuGa6", "space_group": "P-3m1", "property": "Bader charges", "method": {"name": "r²SCAN, with Bader's analysis of the density", "program": "our DFT code", "known_error": "In our tests on over 100 crystals, our DFT code's and VASP's mean charges of an element differed by 0.01 e in the median, and by about 0.3 e at most, in perchlorates, where our DFT code's match a calculation with all the electrons."}, "notes": ["A Bader charge is not an oxidation state: in a salt it's usually smaller, and in an alloy it also counts how the atoms share the space.", "Our own script averages the atoms' charges, and gives any maximum of the density on a bond between two like atoms of a non-metal or metalloid to those atoms.", "Electrons between the atoms, as in an electride, count as an atom's unless the density has a maximum there."], "structure": {"cell": {"a": 5.766, "c": 5.869}, "sites": [["Ca", "2d", "1/3", "2/3", 0.1358], ["Cu", "1a", 0, 0, 0], ["Ga", "6i", 0.1711, 0.8289, 0.6731]], "relaxed_in": "r²SCAN", "starting_structure": "a calculated one from the Alexandria database"}, "values": {"mean_charges_e": {"Ca": 1.33, "Cu": -0.42, "Ga": -0.37}, "mean_basin_volumes_Å3": {"Ca": 13.9, "Cu": 17.1, "Ga": 20.7}}, "ground_state": {"method": "r²SCAN", "program": "our DFT code", "energy_above_hull_meV_per_atom": 81, "magnetic_order": "none"}, "run_times": {"this_property": ["Our DFT code, r²SCAN single point with Bader charges (9 atoms, 675 k-points): 29 s on 4 vCPUs (AMD EPYC)."]}}